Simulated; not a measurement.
{"molecule": "TeH(SH)", "what": "The cross section and rate for the ionisation of hydrido(sulfanyl)tellurium by electrons, with its polarisability, in the gas", "formula": "H2STe", "ligands": {"SH": "sulfanyl"}, "about": "Each species is calculated as one molecule in vacuum, in its lowest form found. Molecules are chosen to fill series, and some have never been made.", "series": ["The ions of MH(SH), in the gas", "The ions of Te(SH)X, in the gas", "The ions of TeHX, in the gas", "The ions of TeH₂₋ₙ(SH)ₙ, in the gas"], "method": {"structure": "The lowest form found of the neutral, a singlet, from starts that the learned potential OrbMol-v2 proposed. It was relaxed in ωB97X-D3(BJ), in PySCF.", "cross_section": "The binary-encounter-Bethe (BEB) model of Kim and Rudd (Phys. Rev. A 50, 3954), a formula with no fitted constant, on the binding and kinetic energies of Hartree–Fock orbitals from PySCF 2.15.1. Those are in def2-TZVP. The level with the largest share (93%) of the orbital that ωB97X-D3(BJ)'s ion lacks is moved to ωB97M-V's vertical ionisation energy, as is any that lies above that, and the others keep Hartree–Fock's energies, which are often too deep. The rates depend strongly on those levels, so they're rougher than the peak. It's the total over all the ions that a collision gives, but leaves out excitation followed by autoionisation. Orbitals of like energies are listed together. Atoms beyond Ne have that basis uncontracted, and SBKJC core potentials, after Huo and Kim (Chem. Phys. Lett. 319, 576). Ionisation from those cores is left out.", "on_G₀W₀'s_levels": "The same sum, on ωB97X-D3(BJ)'s orbitals in that basis, with their binding energies from PySCF's G₀W₀ (density-fitted, by analytic continuation), and with no level moved. Each estimates a band of the photoelectron spectrum, without spin–orbit coupling, though beyond about 20 eV a real band often breaks up into satellites. Levels that DFT puts deeper than 40 eV only keep DFT's energies, and are marked so. A level's make-up is Löwdin's, in the free atoms' orbitals.", "dipole_and_polarisability": "ωB97M-V without its VV10 term, in PySCF, with all electrons in x2c-TZVPPall and diffuse functions. The polarisability is the electronic part alone, from the dipole in small static fields."}, "checks_against_measurements": ["On 13 measured peak cross sections of main-group molecules (etchants, CO2 and halides of Si, Ga, Ge and Sn), BEB on Hartree–Fock's levels is off by a mean of 1.54 Å² (20.6%), and it misses the limits that were set beforehand (20% in values, 50% in their differences, and 85% of those with the right sign). Its mean signed error is -9.8%, and its largest is 3.71 Å². Its differences between related molecules are 38% off, and 10 of the 11 that are clearly not zero have the right sign. On those 13, BEB on G₀W₀'s levels is off by 22.7%, and misses the limits too. On 7 more (alcohols, oxides of nitrogen and C2H2), which are too few to judge, the two are off by 12.5% and 20.6%, or 16.1% and 19.5% with a rough value for SiMe4.", "The rates, and the cross sections away from the peak, aren't checked.", "On 240 measured photoelectron bands up to 20 eV, of 50 small closed-shell molecules with no metal (matched in order), G₀W₀ is off by a mean of 0.24 eV (1.6%) and at most 1.0 eV, which passes the limit of 3% that was set beforehand. On 58 measured first bands of closed shells, many with heavy atoms, G₀W₀ is off by a mean of 0.15 eV (1.3%) and at most 0.5 eV, which passes the limit of 3% that was set beforehand. Radicals' aren't checked.", "On 16 measured polarisabilities (of hydrides, halides, three metallocenes and OsO4), ωB97M-V is off by a mean of 0.31 Å³ (3.6%), which passes the limit of 6% that was set beforehand, as do its trends. It had no case like this one, so this counts as unchecked."], "vertical_ionisation_energy_eV": {"ωB97M-V": 8.88, "PBE0-D3(BJ)": 8.86, "r²SCAN-D4": 8.83, "B2GP-PLYP-D3(BJ)": 8.84, "CCSD(T)": 8.89}, "Hartree–Fock_orbitals_[binding_eV,kinetic_eV,electrons]": [[8.8, 12.2, 2, "moved to the ionisation energy"], [10.2, 18.1, 2], [11.8, 15.6, 2], [13.5, 14.1, 2], [15.2, 17.6, 2], [21.8, 11.3, 2], [26.9, 10.5, 2]], "BEB_cross_section_Å²": {"10 eV": 0.322, "12 eV": 1.21, "15 eV": 2.87, "20 eV": 5.34, "30 eV": 8.1, "50 eV": 9.67, "70 eV": 9.54, "100 eV": 8.72, "200 eV": 6.33, "500 eV": 3.47, "1000 eV": 2.04}, "its_peak": {"eV": 56, "Å²": 9.71}, "BEB_rate_coefficient_for_Maxwellian_electrons_m³_per_s": {"kT = 2 eV": {"value": 5.8e-16, "with_the_methods'_highest_and_lowest_ionisation_energies": [5.8e-16, 6e-16]}, "kT = 3 eV": {"value": 3.9e-15, "with_the_methods'_highest_and_lowest_ionisation_energies": [3.9e-15, 3.9e-15]}, "kT = 5 eV": {"value": 2e-14, "with_the_methods'_highest_and_lowest_ionisation_energies": [2e-14, 2.1e-14]}, "kT = 10 eV": {"value": 8.7e-14, "with_the_methods'_highest_and_lowest_ionisation_energies": [8.7e-14, 8.8e-14]}}, "on_G₀W₀'s_levels": {"G₀W₀_levels_[binding_eV,kinetic_eV,electrons,make-up]": [[8.7, 12.6, 2, "94% Te 5p"], [9.9, 18.5, 2, "83% S 3p"], [11.5, 15.6, 2, "52% S 3p, 37% Te 5p"], [13.0, 14.2, 2, "38% Te 5p, 26% S 3p"], [14.4, 17.5, 2, "50% S 3p, 27% H 1s"], [19.6, 11.7, 2, "57% Te 5s"], [23.2, 10.4, 2, "59% S 3s"]], "BEB_cross_section_Å²": {"10 eV": 0.397, "12 eV": 1.4, "15 eV": 3.23, "20 eV": 5.82, "30 eV": 8.84, "50 eV": 10.4, "70 eV": 10.2, "100 eV": 9.32, "200 eV": 6.73, "500 eV": 3.67, "1000 eV": 2.16}, "its_peak": {"eV": 54, "Å²": 10.5}, "BEB_rate_coefficient_for_Maxwellian_electrons_m³_per_s": {"kT = 2 eV": 6.7e-16, "kT = 3 eV": 4.4e-15, "kT = 5 eV": 2.3e-14, "kT = 10 eV": 9.5e-14}, "agreement": "Its first level, at 8.73 eV, is 2% below ωB97M-V's vertical ionisation energy without its spin–orbit shift. Its peak is 8% above that on Hartree–Fock's levels, and its rate at kT = 3 eV is 13% above theirs."}, "in_ωB97M-V": {"dipole_moment_D": 0.98, "mean_polarisability_Å³": 9.49}, "atoms_in_ωB97X-D3(BJ)_Å": "Te 0.000 0.000 0.000; H -1.371 -0.831 0.414; S 1.349 -1.913 -0.323; H 1.804 -2.016 0.932", "run_times": ["ωB97X-D3(BJ) relaxations of a neutral species, with its vibrations, and its single points in four functionals and with spin–orbit coupling, and its ions at that structure, its Hartree–Fock orbitals and its dipole in small fields, in PySCF (4 atoms): 106 s on 4 vCPUs (Intel Xeon).", "ωB97X-D3(BJ) single points of a neutral and its cation, with the neutral's Hartree–Fock orbitals and G0W0 levels, in PySCF (4 atoms): 21 s on 4 vCPUs (AMD EPYC)."]}